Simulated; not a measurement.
{"formula": "La2CoPdC", "space_group": "P4/mmm", "property": "relaxed structure and formation energy", "method": {"name": "r²SCAN", "program": "dft", "known_error": "On magnetic metals in our tests, it missed measured formation enthalpies by 0.08 eV per atom and volumes by 2% on average. Its competing phases and elements may have used any of our builds. Put on one zero, their energies agreed within 0.13 meV per atom in nine of ten, but about one magnetic run in fifty ended in another state."}, "notes": ["A learned potential took the relaxation's first steps, and DFT finished it. No distortion of lower symmetry was looked for, except any that an order of spins or orbitals brings, so the crystal may be unstable against one.", "The hull is built from a list of measured and predicted phases of these elements, in the same method. Most of those were relaxed by a learned potential and then loosely by DFT, which in a few left the potential's cell as it was.", "In our tests the cohesive energies of 22 transition metals missed by 0.4 eV per atom on average, and a compound carries its elements' errors in proportion.", "The states at the Fermi level are averaged over about 0.1 eV.", "Our list of phases has no other structure of this formula, so none was compared.", "r²SCAN puts the magnetic metals Cr, Fe and Co too low in energy beside many of their compounds, so one that has been made can seem unstable, most of all where that element is among its competing phases. In our tests, the formation energies of CoSb, Co₂P, Zr₂Co, HfCo₂, FeGe, FeSi and Cr₃Si lay about 0.1 to 0.2 eV per atom above measured ones, but those of Pt's alloys with Cr or Fe (CrPt₃, FePt, FePt₃ and Fe₃Pt) lay about as far below.", "r²SCAN can give a metal moments that are too large, or that the real one lacks, and can choose the wrong order."], "values": {"formation_energy_eV_per_atom": -0.436, "energy_above_hull_meV_per_atom": 39, "cohesive_energy_eV_per_atom": 5.3, "band_gap_eV": 0.0, "states_at_fermi_level_per_eV_per_atom": 0.46, "unenhanced_sommerfeld_coefficient_mJ_per_K2_per_mol_of_atoms": 1.08, "density_g_per_cm3": 7.35, "volume_Å3_per_atom": 20.56, "magnetic_order": "antiferromagnetic", "kind_of_order_is_decided_in_this_method": true, "net_moment_μB_per_formula_unit": 0.0, "dimensions_of_bonding": 3, "is_polar": false, "nearest_neighbours_Å": {"Co–C": 1.81, "La–C": 2.66, "La–Pd": 3.22}, "neighbours": {"La": "2 C at 2.66 Å (180° apart), 4 Co at 3.22 Å, 4 Pd at 3.22 Å and 6 La (2 at 3.63 and 4 at 3.76 Å)", "Co": "2 C at 1.81 Å (180° apart) and 8 La at 3.22 Å", "Pd": "8 La at 3.22 Å and 2 Pd at 3.63 Å", "C": "2 Co at 1.81 Å (180° apart) and 4 La at 2.66 Å [CCo₂La₄ octahedron]"}, "shortest_distances_of_other_pairs_Å": {"Co–Co": 3.63, "Co–Pd": 3.76}, "lowest_mixture_of_other_formulas": [{"formula": "LaPd", "space_group": "Cmcm", "share_of_atoms": 0.4, "formation_energy_eV_per_atom": -0.844, "structure_is_from": "the Materials Project"}, {"formula": "LaCoC2", "space_group": "Cc", "share_of_atoms": 0.4, "formation_energy_eV_per_atom": -0.307, "structure_is_from": "the Materials Project"}, {"formula": "LaCo", "space_group": "P6_3/mmc", "share_of_atoms": 0.2, "formation_energy_eV_per_atom": -0.07, "structure_is_from": "our own calculations"}], "energy_above_that_mixture_meV_per_atom": 39}, "structure": {"cell": {"a": 5.321, "c": 3.63}, "sites": [["La", "2e", 0, 0.5, 0.5], ["Co", "1a", 0, 0, 0], ["Pd", "1c", 0.5, 0.5, 0], ["C", "1b", 0, 0, 0.5]], "relaxed_in": "r²SCAN", "before_relaxation": {"source": "a calculated one from the Alexandria database", "space_group": "P4/mmm", "cell": {"a": 5.307, "c": 3.642}, "sites": [["La", "2e", 0, 0.5, 0.5], ["Co", "1a", 0, 0, 0], ["Pd", "1c", 0.5, 0.5, 0], ["C", "1b", 0, 0, 0.5]]}}, "notes_on_the_results": {"notes": ["The formation energy is relative to double hcp La, ferromagnetic fcc Co (lower in r²SCAN than its usual form), fcc Pd (ferromagnetic in r²SCAN, unlike the real metal; the moments lower that metal by about 10 meV per Pd atom) and graphite."]}, "run_times": {"relaxation_and_ground_state": ["The learned potential PET-OMat, first guess at the structure, which DFT may not use (5 atoms): 13 s on 4 vCPUs (AMD EPYC).", "r²SCAN single point, 13 runs: from 6 s (5 atoms, 300 k-points, light settings) to 39 s (10 atoms, 192 k-points, spin-polarised, light settings) on 4 vCPUs, summing to 4.3 min.", "r²SCAN single point, 3 runs (spin-polarised): from 7 s (10 atoms, 490 k-points) to 21 s (20 atoms, 100 k-points, light settings) on 16 vCPUs (AMD EPYC), summing to 46 s.", "r²SCAN relaxation, 2 runs (5 atoms, 350 k-points, 5 steps): 16 s each on 4 vCPUs.", "r²SCAN relaxation (10 atoms, 192 k-points, spin-polarised, 5 steps): 31 s on 16 vCPUs (Intel Xeon).", "r²SCAN single point with band energies (10 atoms, 490 k-points, bands at 123 k-points, spin-polarised): 14 s on 16 vCPUs (AMD EPYC).", "Together these used 45 vCPU-minutes."]}}